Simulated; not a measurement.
{"material": "MoSeTe on BiI₃", "family": "stacked monolayers of unlike semiconductors", "design": {"first": "BiI3", "second": "MoSeTe"}, "what": "The band offsets of one monolayer on another. The barrier for an electron is the second sheet's conduction edge less the first's, and for a hole the first's valence edge less the second's. Where a sheet's two faces are of different elements, the one named last faces the other sheet. A polar sheet's free structure may be given either way up. No sheet's stability was tested. Structures are Cartesian, in Å.", "method": "Each free sheet is relaxed in r²SCAN+rVV10 within its structure type, after a rough relaxation in PBEsol. Its band edges against the vacuum are HSE06's, with r²SCAN's shift by spin–orbit coupling. A slightly strained common cell, relaxed in r²SCAN+rVV10, adds the dipole that joining makes. It stands for a twisted or incommensurate stack, on which the spacing and binding depend. The sheets' mixing of states and screening of each other are left out, as are excitons, and an alloy is one ordered cell. All is in VASP, without spin polarisation.", "check_against_measurements": {"summary": "No barrier for electrons was scored against a measurement in this family. Five between dichalcogenides of Mo, W or Pt were missed by 0.07 eV on average (Baranowski 2017, Li 2021, Catanzaro 2023, Zhao 2024, Zhang 2025). The one that was found for another sheet, from MoS₂ into BN, is converted from two measurements for holes that disagree (Xing 2020, Huberich 2026), and the calculation is 1.3 eV under their mean. The barrier for holes failed its check, mostly through doubtful measurements that it missed by up to 2.8 eV, as from WSe₂ into SnS₂ (Zribi 2019). It was 0.4 to 0.5 eV too small into BN from three dichalcogenides (Ulstrup 2019, Sushko 2020, Magorrian 2022), and 0.4 too large from MoSe₂ into PbI₂ (Xiao 2020). From WS₂ into GaS it is 0.97 eV, against 0.58 for stoichiometric GaS and 0.92 for a sulphur-poor film (Lu 2021). The least change below is a guess from those misses. No binding energy was checked.", "properties": {"barrier for electrons": {"bar": "unchecked", "least_change_taken_as_resolved": "0.6 eV"}}, "failed": {"barrier for holes": "an error in a change of 1.12 eV, against a bar of 0.35 and 1.07 for predicting no change, mostly through three doubtful measurements among nine"}}, "first": {"name": "BiI3", "formula": "BiI3", "structure_type": "a honeycomb of octahedra, like BiI₃", "edges_against_the_facing_vacuum_eV": {"r2SCAN": {"valence": -6.757, "conduction": -3.831}, "HSE06": {"valence": -7.041, "conduction": -3.775}, "HSE06_with_spin_orbit_shift": {"valence": -6.792, "conduction": -4.628}}, "edges_in_this_cell's_zone": ["0.28 Å⁻¹ from Γ", "Γ"], "gap_eV": 2.164, "least_direct_gap_eV": 2.33, "vacuum_rise_from_far_to_facing_side_eV": -0.0, "before_relaxing": {"symbols": ["I", "I", "I", "Bi", "I", "I", "Bi", "I"], "cell": [[7.455266, 0.0, 0.0], [-3.727633, 6.45645, 0.0], [0.0, 0.0, 17.396724]], "positions": [[1.242544, 2.15215, 7.0], [2.485089, 0.0, 10.396724], [4.970178, -0.0, 7.0], [0.0, 4.3043, 8.698362], [2.485089, 4.3043, 10.396724], [-2.485089, 4.3043, 7.0], [3.727633, 2.15215, 8.698362], [-1.242544, 2.15215, 10.396724]]}, "relaxed": {"symbols": ["I", "I", "I", "Bi", "I", "I", "Bi", "I"], "cell": [[7.569155, 0.0, 0.0], [-3.784578, 6.555081, 0.0], [0.0, 0.0, 17.616638]], "positions": [[1.27976, 2.216609, 7.0], [2.559519, 0.0, 10.616638], [5.009636, 0.0, 7.0], [0.0, 4.370054, 8.808319], [2.504818, 4.338472, 10.616638], [-2.504818, 4.338472, 7.0], [3.784578, 2.185027, 8.808319], [-1.27976, 2.216609, 10.616638]]}}, "second": {"name": "MoSeTe", "formula": "MoTeSe", "structure_type": "trigonal prisms, like MoS₂", "edges_against_the_facing_vacuum_eV": {"r2SCAN": {"valence": -4.926, "conduction": -3.547}, "HSE06": {"valence": -5.104, "conduction": -3.388}, "HSE06_with_spin_orbit_shift": {"valence": -4.988, "conduction": -3.395}}, "edges_in_this_cell's_zone": ["K", "K"], "gap_eV": 1.592, "least_direct_gap_eV": 1.592, "vacuum_rise_from_far_to_facing_side_eV": -0.82, "before_relaxing": {"symbols": ["Se", "Mo", "Te"], "cell": [[3.3536, 0.0, 0.0], [-1.6768, 2.904303, 0.0], [0.0, 0.0, 17.613473]], "positions": [[-0.0, 1.936202, 7.0], [0.0, 0.0, 8.674731], [-0.0, 1.936202, 10.613473]]}, "relaxed": {"symbols": ["Se", "Mo", "Te"], "cell": [[3.423682, 0.0, 0.0], [-1.711841, 2.964995, 0.0], [0.0, 0.0, 17.458476]], "positions": [[-0.0, 1.976664, 7.0], [-0.0, 0.0, 8.606471], [-0.0, 1.976664, 10.458476]]}}, "alignment": "type II, with electrons in BiI₃ and holes in MoSeTe, 0.36 eV apart", "barriers_from_first_into_second_eV": {"electron": 1.229, "hole": -1.8}, "stack": {"principal_strains": [[-0.0071, -0.0071], [0.0072, 0.0072]], "spacing_A": 3.858, "rigid_binding_meV_per_A2": 12.24, "rise_of_second_sheet_by_the_dipole_eV": -0.004, "before_relaxing": {"symbols": ["I", "I", "I", "Bi", "I", "I", "Bi", "I", "I", "I", "I", "Bi", "I", "I", "Bi", "I", "I", "I", "I", "Bi", "I", "I", "Bi", "I", "I", "I", "I", "Bi", "I", "I", "Bi", "I", "Se", "Mo", "Te", "Se", "Mo", "Te", "Se", "Mo", "Te", "Se", "Mo", "Te", "Se", "Mo", "Te", "Se", "Mo", "Te", "Se", "Mo", "Te", "Se", "Mo", "Te", "Se", "Mo", "Te", "Se", "Mo", "Te", "Se", "Mo", "Te", "Se", "Mo", "Te", "Se", "Mo", "Te", "Se", "Mo", "Te", "Se", "Mo", "Te", "Se", "Mo", "Te", "Se", "Mo", "Te", "Se", "Mo", "Te", "Se", "Mo", "Te"], "cell": [[15.03128, 0.0, 0.0], [-7.515642, 13.017471, 0.0], [0.0, 0.0, 24.702114]], "positions": [[1.270712, 2.200937, 7.0], [2.541423, 0.0, 10.616638], [4.974217, 0.0, 7.0], [-0.0, 4.339157, 8.808319], [2.487108, 4.307798, 10.616638], [-2.487109, 4.307798, 7.0], [3.75782, 2.169578, 8.808319], [-1.270712, 2.200937, 10.616638], [-2.487109, 8.709672, 7.0], [-1.216398, 6.508735, 10.616638], [1.216396, 6.508735, 7.0], [-3.757821, 10.847892, 8.808319], [-1.270713, 10.816533, 10.616638], [-6.24493, 10.816533, 7.0], [-0.0, 8.678314, 8.808319], [-5.028533, 8.709672, 10.616638], [8.786352, 2.200937, 7.0], [10.057063, 0.0, 10.616638], [12.489857, 0.0, 7.0], [7.51564, 4.339157, 8.808319], [10.002748, 4.307798, 10.616638], [5.028531, 4.307798, 7.0], [11.273461, 2.169578, 8.808319], [6.244928, 2.200937, 10.616638], [5.028531, 8.709672, 7.0], [6.299242, 6.508735, 10.616638], [8.732036, 6.508735, 7.0], [3.757819, 10.847892, 8.808319], [6.244928, 10.816533, 10.616638], [1.27071, 10.816533, 7.0], [7.51564, 8.678314, 8.808319], [2.487107, 8.709672, 10.616638], [11.38568, 0.626753, 17.702114], [12.57236, 2.22539, 16.095643], [11.38568, 0.626753, 14.243638], [9.012319, 6.107793, 17.702114], [10.198999, 7.70643, 16.095643], [9.012319, 6.107793, 14.243638], [8.616759, 2.682143, 17.702114], [9.80344, 4.28078, 16.095643], [8.616759, 2.682143, 14.243638], [0.705558, 12.273963, 17.702114], [9.40788, 0.85513, 16.095643], [0.705558, 12.273963, 14.243638], [6.243399, 8.163183, 17.702114], [7.430079, 9.76182, 16.095643], [6.243399, 8.163183, 14.243638], [5.847839, 4.737533, 17.702114], [7.034519, 6.33617, 16.095643], [5.847839, 4.737533, 14.243638], [5.45228, 1.311883, 17.702114], [6.63896, 2.91052, 16.095643], [5.45228, 1.311883, 14.243638], [3.474478, 10.218573, 17.702114], [4.661159, 11.817211, 16.095643], [3.474478, 10.218573, 14.243638], [3.078919, 6.792923, 17.702114], [4.265599, 8.39156, 16.095643], [3.078919, 6.792923, 14.243638], [2.683359, 3.367273, 17.702114], [3.870039, 4.96591, 16.095643], [2.683359, 3.367273, 14.243638], [-5.227842, 12.959093, 17.702114], [3.47448, 1.54026, 16.095643], [-5.227842, 12.959093, 14.243638], [0.309998, 8.848313, 17.702114], [1.496679, 10.44695, 16.095643], [0.309998, 8.848313, 14.243638], [-0.085561, 5.422663, 17.702114], [1.101119, 7.0213, 16.095643], [-0.085561, 5.422663, 14.243638], [-0.481121, 1.997013, 17.702114], [0.70556, 3.59565, 16.095643], [-0.481121, 1.997013, 14.243638], [6.638958, 11.588833, 17.702114], [0.31, 0.17, 16.095643], [6.638958, 11.588833, 14.243638], [-2.458922, 10.903703, 17.702114], [-1.272242, 12.502341, 16.095643], [-2.458922, 10.903703, 14.243638], [-2.854481, 7.478053, 17.702114], [-1.667801, 9.07669, 16.095643], [-2.854481, 7.478053, 14.243638], [11.781239, 4.052403, 17.702114], [-2.063361, 5.65104, 16.095643], [11.781239, 4.052403, 14.243638], [9.407878, 9.533443, 17.702114], [-4.436722, 11.132081, 16.095643], [9.407878, 9.533443, 14.243638]]}, "relaxed": {"symbols": ["I", "I", "I", "Bi", "I", "I", "Bi", "I", "I", "I", "I", "Bi", "I", "I", "Bi", "I", "I", "I", "I", "Bi", "I", "I", "Bi", "I", "I", "I", "I", "Bi", "I", "I", "Bi", "I", "Se", "Mo", "Te", "Se", "Mo", "Te", "Se", "Mo", "Te", "Se", "Mo", "Te", "Se", "Mo", "Te", "Se", "Mo", "Te", "Se", "Mo", "Te", "Se", "Mo", "Te", "Se", "Mo", "Te", "Se", "Mo", "Te", "Se", "Mo", "Te", "Se", "Mo", "Te", "Se", "Mo", "Te", "Se", "Mo", "Te", "Se", "Mo", "Te", "Se", "Mo", "Te", "Se", "Mo", "Te", "Se", "Mo", "Te", "Se", "Mo", "Te"], "cell": [[15.03128, 0.0, 0.0], [-7.515642, 13.017471, 0.0], [0.0, 0.0, 24.957013]], "positions": [[1.267199, 2.192705, 7.002696], [2.535846, 0.001502, 10.635785], [4.984094, 0.000873, 7.002391], [-0.001082, 4.344363, 8.818902], [2.488991, 4.327709, 10.639121], [12.538541, 4.316075, 7.001435], [3.759051, 2.171556, 8.81606], [13.755491, 2.192838, 10.646205], [-2.490947, 8.701549, 7.000421], [-1.230607, 6.511796, 10.650745], [1.225415, 6.507145, 7.000784], [-3.75676, 10.845722, 8.816647], [-1.256086, 10.823669, 10.647175], [8.782992, 10.825222, 7.002469], [0.000617, 8.680128, 8.821813], [10.015291, 8.690485, 10.637436], [8.7797, 2.19344, 7.000309], [10.039163, -0.002772, 10.647664], [12.498813, -6.9e-05, 7.002485], [7.516998, 4.337743, 8.822698], [10.007476, 4.318846, 10.65684], [5.024006, 4.316781, 7.001038], [11.272701, 2.170674, 8.821814], [6.256493, 2.198993, 10.652106], [5.023823, 8.70153, 7.002217], [6.291195, 6.507451, 10.656913], [8.741896, 6.510071, 7.0], [3.756643, 10.846878, 8.82108], [6.246827, 10.819183, 10.64744], [1.265509, 10.823666, 7.000862], [7.514695, 8.673837, 8.819665], [2.491315, 8.699342, 10.654793], [11.38317, 0.628058, 17.946334], [12.573242, 2.227784, 16.349639], [11.393177, 0.630435, 14.505334], [9.011807, 6.105411, 17.940687], [10.198258, 7.705971, 16.345882], [9.011703, 6.110629, 14.495351], [8.617111, 2.683341, 17.941331], [9.803353, 4.280532, 16.339479], [8.614845, 2.678852, 14.496], [0.707882, 12.273306, 17.943529], [9.408046, 0.855183, 16.343263], [0.703226, 12.27282, 14.498788], [6.241951, 8.16029, 17.945169], [7.427559, 9.762133, 16.353301], [6.243161, 8.168513, 14.501464], [5.848603, 4.737941, 17.943503], [7.033867, 6.336059, 16.341563], [5.84511, 4.734306, 14.498837], [5.455781, 1.311479, 17.950156], [6.638512, 2.909367, 16.344451], [5.446301, 1.30493, 14.509424], [3.472915, 10.217861, 17.945652], [4.660389, 11.818444, 16.350675], [3.478042, 10.223109, 14.50038], [3.079592, 6.793634, 17.942882], [4.265291, 8.392624, 16.344426], [3.079829, 6.790525, 14.499536], [2.684995, 3.369034, 17.951854], [3.871303, 4.965596, 16.347721], [2.685875, 3.358613, 14.515585], [-5.226346, 12.957646, 17.957013], [3.475958, 1.538529, 16.3592], [-5.232644, 12.958151, 14.526041], [0.310222, 8.848869, 17.942883], [1.497076, 10.446123, 16.34258], [0.307817, 8.847851, 14.497048], [-0.08662, 5.425025, 17.946698], [1.101232, 7.021531, 16.34418], [-0.080376, 5.416592, 14.504036], [-0.48331, 1.99986, 17.952706], [0.707754, 3.596085, 16.355038], [-0.472326, 1.994191, 14.517181], [6.635884, 11.586583, 17.95353], [0.309173, 0.170395, 16.363416], [6.642871, 11.596681, 14.51659], [-2.45587, 10.901814, 17.949485], [-1.27181, 12.500702, 16.349792], [-2.468336, 10.906038, 14.510198], [-2.854483, 7.477393, 17.943924], [-1.668242, 9.076407, 16.345238], [-2.856729, 7.480332, 14.498924], [11.779688, 4.054535, 17.943832], [-2.062633, 5.651447, 16.343823], [11.785891, 4.052226, 14.498255], [9.406882, 9.529887, 17.950365], [-4.437645, 11.131046, 16.359393], [9.403005, 9.541242, 14.51439]]}}, "run_times": ["r²SCAN+rVV10 relaxation of a free sheet in VASP, on 5×5 k-points (8 atoms): 1,596 s on 16 vCPUs (Intel Xeon).", "r²SCAN and HSE06 bands of a free sheet in VASP, on 6×6 k-points (8 atoms): 216 s on 60 vCPUs (AMD EPYC).", "r²SCAN bands of a free sheet with spin–orbit coupling in VASP, on 6×6 k-points (8 atoms): 369 s on 60 vCPUs (Intel Xeon).", "r²SCAN+rVV10 relaxation of a free sheet in VASP, on 9×9 k-points (3 atoms): 276 s on 16 vCPUs (Intel Xeon).", "r²SCAN and HSE06 bands of a free sheet in VASP, on 18×18 k-points (3 atoms): 312 s on 16 vCPUs (Intel Xeon).", "r²SCAN bands of a free sheet with spin–orbit coupling in VASP, on 36×36 k-points (3 atoms): 416 s on 16 vCPUs (Intel Xeon).", "r²SCAN+rVV10 search for the stack's spacing in VASP, on 2×2 k-points (89 atoms): 5,398 s on 60 vCPUs (AMD EPYC).", "r²SCAN+rVV10 relaxation of the stack in VASP, on 2×2 k-points (89 atoms): 4,849 s on 60 vCPUs (AMD EPYC).", "r²SCAN+rVV10 energy and dipole of the stack in VASP, on 2×2 k-points (89 atoms): 933 s on 60 vCPUs (Intel Xeon).", "r²SCAN+rVV10 energy and dipole of the stack's lower sheet in VASP, on 2×2 k-points (32 atoms): 617 s on 60 vCPUs (AMD EPYC).", "r²SCAN+rVV10 energy and dipole of the stack's upper sheet in VASP, on 2×2 k-points (57 atoms): 1,344 s on 60 vCPUs (Intel Xeon)."]}